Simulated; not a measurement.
{"material": "HfZn₂ on Si(110)", "family": "metallic compounds on silicon and germanium", "design": {"semiconductor": "Si", "face": "(110)", "contact": "HfZn2"}, "name": "HfZn₂ on Si(110)", "semiconductor": "Si", "semiconductor_face": "(110)", "contact": "HfZn2", "contact_structure": "relaxed from COD 7221109", "contact_space_group": "Fd-3m", "spin": "none, so any magnetic order is left out", "terminating_element": null, "segregated_element": null, "method": "Periodic cells of alternating semiconductor and contact, each with two interfaces and its own orientation of the contact, which takes the strain. The learned potential PET-MAD chose each cell's endings and arrangement. Our DFT code then relaxed all but the semiconductor's middle in r²SCAN (PAW, 480 eV). A barrier joins r²SCAN's Fermi level to the bulk's HSE06 band edges through the electrostatic potential in that middle, with spin–orbit coupling in the valence edge. It and the interface energy are means of the cell's two interfaces. The interface energy is against the bulk semiconductor and the strained contact, whose strain energy is the learned potential's, at the chemical potentials given, and against the pure element for any added atoms. A relaxation has settled once its forces are under 0.12 eV/Å and the next step promises under 0.03 eV, or once they are under 0.35 eV/Å and two steps have gained under 0.03 eV.", "check_against_measurements": {"summary": "This method failed its comparison with measurements on such contacts. Against published barriers of 12 compound contacts on Si and Ge, half of them sputtered nitrides and most with one reading, it was 0.30 eV off (root mean square). The difference between two contacts was 0.36 eV off, which is worse than the 0.26 eV of predicting none, and had the right sign in only 7 of 18 pairs that differ by 0.2 eV or more. Three of the nitrides, including the worst miss, had an amorphous layer at the interface, which the calculation lacks, but it fails without them too. SiGe and interface energies are unchecked. So these values are this method's, and aren't known to be a real contact's.", "properties": {}}, "notes": ["every interface is clean and at 0 K; the search lets the outer 3 to 4 Å of each crystal mix, which for a reactive metal can take up most or all of the contact, as that may be only 11 Å thick", "the search is short and can miss the lowest arrangement, and the barriers have no image lowering or band bending", "the k-mesh is shifted to leave out the zone's centre, so states at a band's very edge aren't sampled; a negative barrier means that the Fermi level lies in the band, and its size is rough", "VASP supplied the band edges' small steps from the k-mesh to the true extrema, and the spin–orbit shift"], "caution": "Some of these results are doubtful; see the notes after them.", "electron_barrier_eV": 0.34, "hole_barrier_eV": 0.78, "hse06_band_gap_eV": 1.12, "interface_energy_J_per_m2": 0.5, "values_are": "means over the cells", "cells_without_a_result": 0, "barrier_standard_error_eV": 0.08, "barrier_standard_error_is": "from the 0.14 eV by which such a contact's cells usually scatter", "chemical_potentials_against_the_elements_eV": {"Si": 0.0, "Hf": -0.38, "Zn": -0.19}, "cells": [{"contact_face": "(100)", "contact_strains_percent": [5.6, -0.4], "area_angstrom2": 83.7, "formula": "Hf26Si99Zn42", "electron_barrier_eV": 0.33, "hole_barrier_eV": 0.79, "interface_energy_J_per_m2": 0.52, "rough_electron_barriers_at_the_semiconductors_upper_and_lower_faces_from_the_field_in_its_middle_eV": [0.42, 0.24], "depth_of_the_deepest_atom_whose_bonding_differs_from_the_bulks_angstrom": 4.0, "k_mesh": [6, 2, 1], "largest_force_eV_per_angstrom": 0.088, "relaxation_settled": true, "thickest_mixed_layer_angstrom": 1.5, "contact_atoms": 68, "contact_atoms_over_3.6_angstrom_from_the_semiconductors": 42, "structure_from_the_learned_potential": {"lattice_angstrom": [[0.0, 5.44, 0.0], [-15.386, 0.0, 0.0], [2.763, -1.305, 36.658]], "species": ["Zn", "Zn", "Zn", "Zn", "Zn", "Zn", "Hf", "Hf", "Hf", "Zn", "Zn", "Zn", "Zn", "Zn", "Zn", "Hf", "Hf", "Hf", "Si", "Si", "Si", "Si", "Si", "Si", "Hf", "Si", "Si", "Si", "Si", "Si", "Si", "Si", "Si", "Si", "Si", "Si", "Si", "Si", "Si", "Si", "Si", "Si", "Si", "Si", "Si", "Si", "Si", "Si", "Si", "Si", "Si", "Si", "Si", "Si", "Si", "Si", "Si", "Si", "Si", "Si", "Si", "Si", "Si", "Si", "Si", "Si", "Si", "Si", "Si", "Si", "Si", "Si", "Si", "Si", "Si", "Si", "Si", "Si", "Si", "Si", "Si", "Si", "Si", "Si", "Si", "Si", "Si", "Si", "Si", "Si", "Si", "Si", "Si", "Si", "Si", "Si", "Si", "Si", "Si", "Si", "Si", "Si", "Si", "Si", "Si", "Si", "Si", "Si", "Si", "Si", "Si", "Hf", "Si", "Si", "Si", "Si", "Si", "Si", "Si", "Hf", "Hf", "Hf", "Zn", "Zn", "Zn", "Zn", "Zn", "Zn", "Hf", "Hf", "Hf", "Zn", "Zn", "Zn", "Zn", "Zn", "Zn", "Hf", "Hf", "Hf", "Zn", "Zn", "Zn", "Zn", "Zn", "Zn", "Hf", "Hf", "Hf", "Zn", "Zn", "Zn", "Zn", "Zn", "Zn", "Hf", "Hf", "Hf", "Zn", "Zn", "Zn", "Zn", "Zn", "Zn", "Hf", "Hf", "Hf"], "cartesian_positions_angstrom": [[-15.328, 1.567, -14.892], [-2.489, 1.63, -14.879], [-5.069, 1.635, -14.87], [-7.626, 1.579, -14.875], [-12.74, 1.522, -14.885], [-10.217, 1.527, -14.872], [-1.172, 4.364, -13.985], [-6.393, 4.38, -13.979], [-11.478, 4.252, -13.92], [-14.016, 2.915, -13.241], [-8.943, 2.92, -13.214], [-3.77, 0.292, -13.133], [-3.778, 2.979, -13.112], [-14.022, 0.181, -13.127], [-8.935, 0.185, -13.115], [-6.323, 1.727, -12.097], [-1.223, 1.691, -12.084], [-11.496, 1.543, -11.976], [-2.306, 4.318, -11.576], [-5.24, 4.347, -11.578], [-12.686, 4.15, -11.457], [-7.666, 4.142, -11.469], [-15.274, 4.128, -11.477], [-10.289, 4.156, -11.443], [-3.792, 2.74, -10.082], [-13.335, 1.533, -9.851], [-9.716, 1.522, -9.836], [-11.528, 5.334, -9.624], [-7.844, 0.071, -9.598], [-15.192, 0.062, -9.601], [-1.834, 1.18, -9.486], [-5.841, 1.243, -9.47], [-3.869, 5.371, -9.492], [-13.418, 2.703, -7.775], [-9.64, 2.706, -7.77], [-1.862, 2.73, -7.689], [-5.816, 2.743, -7.657], [-7.746, 4.107, -7.705], [-15.315, 4.097, -7.711], [-11.53, 4.082, -7.654], [-3.838, 4.025, -7.572], [-13.453, 1.38, -5.803], [-9.619, 1.382, -5.8], [-5.789, 1.355, -5.759], [-1.896, 1.361, -5.769], [-11.536, 0.021, -5.76], [-7.714, -0.0, -5.769], [-3.84, 0.036, -5.739], [0.024, -0.003, -5.775], [-11.539, 4.08, -3.846], [-7.693, 4.08, -3.846], [-3.846, 4.08, -3.846], [0.0, 4.08, -3.846], [-9.616, 2.72, -3.846], [-5.77, 2.72, -3.846], [-1.923, 2.72, -3.846], [-13.462, 2.72, -3.846], [-9.616, 1.36, -1.923], [-5.77, 1.36, -1.923], [-1.923, 1.36, -1.923], [-13.462, 1.36, -1.923], [-7.693, 0.0, -1.923], [-3.846, 0.0, -1.923], [0.0, 0.0, -1.923], [-11.539, 0.0, -1.923], [-7.693, 4.08, 0.0], [-3.846, 4.08, 0.0], [0.0, 4.08, 0.0], [-11.539, 4.08, 0.0], [-5.77, 2.72, 0.0], [-1.923, 2.72, 0.0], [-13.462, 2.72, 0.0], [-9.616, 2.72, 0.0], [-5.77, 1.36, 1.923], [-1.923, 1.36, 1.923], [-13.462, 1.36, 1.923], [-9.616, 1.36, 1.923], [-3.846, 0.0, 1.923], [0.0, 0.0, 1.923], [-11.539, 0.0, 1.923], [-7.693, 0.0, 1.923], [-3.846, 4.08, 3.846], [0.0, 4.08, 3.846], [-11.539, 4.08, 3.846], [-7.693, 4.08, 3.846], [-1.923, 2.72, 3.846], [-13.462, 2.72, 3.846], [-9.616, 2.72, 3.846], [-5.77, 2.72, 3.846], [-1.915, 1.317, 5.761], [-13.462, 1.375, 5.813], [-9.654, 1.389, 5.769], [-5.765, 1.361, 5.764], [0.038, -0.033, 5.77], [-11.563, -0.004, 5.732], [-7.724, 0.049, 5.748], [-3.85, -0.022, 5.848], [-15.301, 3.941, 7.636], [-5.778, 2.8, 7.621], [-11.616, 4.121, 7.666], [-7.704, 4.149, 7.659], [-1.957, 2.71, 7.651], [-9.652, 2.793, 7.68], [-3.83, 4.116, 7.866], [-13.26, 2.443, 7.96], [-12.007, 0.525, 9.086], [-0.034, 0.215, 9.251], [-2.104, 1.354, 9.559], [-9.807, 1.346, 9.561], [-6.284, 1.765, 9.622], [-7.838, 5.385, 9.677], [-15.006, 2.958, 10.236], [-3.732, 4.918, 10.196], [-13.708, 0.046, 10.795], [-7.416, 3.298, 11.085], [-12.471, 3.085, 11.198], [-10.072, 3.063, 11.199], [-2.177, 3.061, 11.228], [-4.984, 2.924, 11.268], [-5.959, 0.159, 11.796], [-1.142, 0.14, 11.797], [-11.201, 0.338, 11.821], [-13.928, 1.655, 12.755], [-8.63, 1.697, 12.887], [-13.941, 4.211, 12.916], [-3.557, 1.682, 12.94], [-8.728, 4.361, 12.968], [-3.574, 4.315, 13.035], [-11.271, 2.988, 13.671], [-1.029, 2.953, 13.667], [-6.157, 3.017, 13.689], [-12.561, 0.296, 14.526], [-7.394, 0.307, 14.61], [-15.125, 0.288, 14.586], [-10.008, 0.321, 14.603], [-2.275, 0.291, 14.639], [-4.868, 0.313, 14.651], [-8.709, 2.993, 15.581], [-3.576, 2.99, 15.611], [-13.841, 2.98, 15.529], [-6.146, 4.363, 16.414], [-1.004, 4.354, 16.395], [-11.287, 4.371, 16.376], [-6.146, 1.644, 16.43], [-1.006, 1.634, 16.412], [-11.296, 1.634, 16.392], [-8.717, 0.276, 17.28], [-3.578, 0.28, 17.305], [-13.839, 0.275, 17.276], [-7.435, 2.996, 18.198], [-2.288, 3.01, 18.208], [-12.564, 3.011, 18.175], [-4.865, 3.009, 18.213], [-15.119, 3.005, 18.188], [-10.001, 2.993, 18.186], [-6.149, 0.275, 19.104], [-1.01, 0.291, 19.1], [-11.275, 0.275, 19.086], [-3.584, 1.652, 19.992], [-13.833, 1.647, 19.974], [-8.715, 1.622, 19.986], [-3.574, 4.382, 19.986], [-13.846, 4.378, 19.967], [-8.715, 4.347, 19.971], [-6.167, 2.995, 20.823], [-1.015, 3.011, 20.842], [-11.267, 2.996, 20.807]]}, "structure_relaxed_in_r2scan": {"lattice_angstrom": [[0.0, 5.44, 0.0], [-15.386, 0.0, 0.0], [2.765, -1.298, 36.678]], "species": ["Zn", "Zn", "Zn", "Zn", "Zn", "Zn", "Hf", "Hf", "Hf", "Zn", "Zn", "Zn", "Zn", "Zn", "Zn", "Hf", "Hf", "Hf", "Si", "Si", "Si", "Si", "Si", "Si", "Hf", "Si", "Si", "Si", "Si", "Si", "Si", "Si", "Si", "Si", "Si", "Si", "Si", "Si", "Si", "Si", "Si", "Si", "Si", "Si", "Si", "Si", "Si", "Si", "Si", "Si", "Si", "Si", "Si", "Si", "Si", "Si", "Si", "Si", "Si", "Si", "Si", "Si", "Si", "Si", "Si", "Si", "Si", "Si", "Si", "Si", "Si", "Si", "Si", "Si", "Si", "Si", "Si", "Si", "Si", "Si", "Si", "Si", "Si", "Si", "Si", "Si", "Si", "Si", "Si", "Si", "Si", "Si", "Si", "Si", "Si", "Si", "Si", "Si", "Si", "Si", "Si", "Si", "Si", "Si", "Si", "Si", "Si", "Si", "Si", "Si", "Si", "Hf", "Si", "Si", "Si", "Si", "Si", "Si", "Si", "Hf", "Hf", "Hf", "Zn", "Zn", "Zn", "Zn", "Zn", "Zn", "Hf", "Hf", "Hf", "Zn", "Zn", "Zn", "Zn", "Zn", "Zn", "Hf", "Hf", "Hf", "Zn", "Zn", "Zn", "Zn", "Zn", "Zn", "Hf", "Hf", "Hf", "Zn", "Zn", "Zn", "Zn", "Zn", "Zn", "Hf", "Hf", "Hf", "Zn", "Zn", "Zn", "Zn", "Zn", "Zn", "Hf", "Hf", "Hf"], "cartesian_positions_angstrom": [[-15.335, 1.558, -14.891], [-2.497, 1.608, -14.882], [-5.071, 1.614, -14.878], [-7.629, 1.57, -14.879], [-12.746, 1.488, -14.878], [-10.221, 1.49, -14.866], [-1.16, 4.346, -13.985], [-6.416, 4.36, -13.986], [-11.485, 4.204, -13.905], [-14.026, 2.894, -13.251], [-8.943, 2.894, -13.229], [-3.78, 0.234, -13.178], [-3.779, 2.933, -13.069], [-14.036, 0.147, -13.116], [-8.938, 0.152, -13.105], [-6.353, 1.675, -12.124], [-1.197, 1.636, -12.111], [-11.512, 1.478, -11.953], [-2.343, 4.352, -11.56], [-5.229, 4.37, -11.575], [-12.703, 4.088, -11.434], [-7.656, 4.091, -11.46], [-15.31, 4.07, -11.464], [-10.274, 4.074, -11.412], [-3.81, 2.748, -10.037], [-13.347, 1.549, -9.84], [-9.709, 1.543, -9.826], [-11.52, 5.336, -9.646], [-7.868, 0.057, -9.602], [-15.171, 0.038, -9.598], [-1.831, 1.17, -9.496], [-5.854, 1.229, -9.474], [-3.87, 5.378, -9.5], [-13.419, 2.704, -7.768], [-9.643, 2.712, -7.764], [-1.872, 2.737, -7.698], [-5.805, 2.758, -7.673], [-7.741, 4.108, -7.702], [-15.324, 4.093, -7.702], [-11.533, 4.095, -7.66], [-3.837, 4.059, -7.557], [-13.454, 1.379, -5.798], [-9.619, 1.382, -5.797], [-5.792, 1.369, -5.771], [-1.891, 1.372, -5.776], [-11.536, 0.022, -5.76], [-7.713, 0.003, -5.769], [-3.839, 0.054, -5.724], [0.025, -0.003, -5.773], [-11.539, 4.08, -3.846], [-7.693, 4.08, -3.846], [-3.846, 4.08, -3.846], [0.0, 4.08, -3.846], [-9.616, 2.72, -3.846], [-5.77, 2.72, -3.846], [-1.923, 2.72, -3.846], [-13.462, 2.72, -3.846], [-9.616, 1.36, -1.923], [-5.77, 1.36, -1.923], [-1.923, 1.36, -1.923], [-13.462, 1.36, -1.923], [-7.693, 0.0, -1.923], [-3.846, 0.0, -1.923], [0.0, 0.0, -1.923], [-11.539, 0.0, -1.923], [-7.693, 4.08, 0.0], [-3.846, 4.08, 0.0], [0.0, 4.08, 0.0], [-11.539, 4.08, 0.0], [-5.77, 2.72, 0.0], [-1.923, 2.72, 0.0], [-13.462, 2.72, 0.0], [-9.616, 2.72, 0.0], [-5.77, 1.36, 1.923], [-1.923, 1.36, 1.923], [-13.462, 1.36, 1.923], [-9.616, 1.36, 1.923], [-3.846, 0.0, 1.923], [0.0, 0.0, 1.923], [-11.539, 0.0, 1.923], [-7.693, 0.0, 1.923], [-3.846, 4.08, 3.846], [0.0, 4.08, 3.846], [-11.539, 4.08, 3.846], [-7.693, 4.08, 3.846], [-1.923, 2.72, 3.846], [-13.462, 2.72, 3.846], [-9.616, 2.72, 3.846], [-5.77, 2.72, 3.846], [-1.905, 1.322, 5.754], [-13.458, 1.385, 5.82], [-9.651, 1.385, 5.771], [-5.759, 1.365, 5.771], [0.052, -0.025, 5.758], [-11.562, -0.008, 5.736], [-7.719, 0.045, 5.755], [-3.839, -0.012, 5.838], [-15.287, 3.989, 7.634], [-5.748, 2.81, 7.628], [-11.608, 4.088, 7.663], [-7.688, 4.141, 7.672], [-1.922, 2.733, 7.628], [-9.635, 2.78, 7.681], [-3.801, 4.147, 7.86], [-13.228, 2.38, 7.993], [-11.96, 0.504, 9.072], [-0.04, 0.253, 9.257], [-2.141, 1.41, 9.527], [-9.739, 1.335, 9.555], [-6.236, 1.78, 9.641], [-7.784, 5.371, 9.695], [-15.04, 2.974, 10.198], [-3.726, 4.97, 10.178], [-13.72, 0.012, 10.773], [-7.409, 3.271, 11.117], [-12.484, 3.142, 11.157], [-10.069, 3.049, 11.197], [-2.221, 3.068, 11.21], [-4.944, 2.947, 11.272], [-5.96, 0.172, 11.801], [-1.226, 0.135, 11.759], [-11.237, 0.367, 11.775], [-13.952, 1.666, 12.71], [-8.65, 1.693, 12.893], [-13.98, 4.203, 12.904], [-3.561, 1.695, 12.954], [-8.76, 4.349, 12.971], [-3.602, 4.308, 13.074], [-11.284, 2.996, 13.653], [-1.05, 2.96, 13.645], [-6.175, 3.022, 13.673], [-12.585, 0.307, 14.525], [-7.408, 0.293, 14.602], [-15.135, 0.302, 14.583], [-10.031, 0.32, 14.595], [-2.28, 0.29, 14.635], [-4.877, 0.328, 14.66], [-8.72, 3.001, 15.596], [-3.578, 2.972, 15.63], [-13.848, 2.989, 15.529], [-6.154, 4.36, 16.412], [-1.005, 4.348, 16.39], [-11.303, 4.374, 16.376], [-6.158, 1.642, 16.43], [-1.007, 1.63, 16.405], [-11.312, 1.637, 16.386], [-8.734, 0.277, 17.278], [-3.58, 0.257, 17.301], [-13.849, 0.281, 17.285], [-7.439, 2.982, 18.208], [-2.291, 2.999, 18.214], [-12.569, 3.008, 18.181], [-4.872, 3.01, 18.221], [-15.123, 3.001, 18.191], [-10.008, 2.987, 18.186], [-6.165, 0.277, 19.105], [-1.015, 0.29, 19.106], [-11.282, 0.282, 19.1], [-3.586, 1.641, 20.006], [-13.842, 1.645, 19.996], [-8.722, 1.612, 20.008], [-3.573, 4.37, 20.0], [-13.856, 4.372, 19.983], [-8.721, 4.34, 19.984], [-6.176, 3.004, 20.831], [-1.016, 3.007, 20.851], [-11.267, 3.005, 20.815]]}}, {"contact_face": "(100)", "contact_strains_percent": [5.6, -0.4], "area_angstrom2": 83.7, "formula": "Hf29Si102Zn48", "electron_barrier_eV": 0.41, "hole_barrier_eV": 0.71, "interface_energy_J_per_m2": 0.65, "rough_electron_barriers_at_the_semiconductors_upper_and_lower_faces_from_the_field_in_its_middle_eV": [0.33, 0.49], "k_mesh": [4, 4, 1], "largest_force_eV_per_angstrom": 0.117, "relaxation_settled": true, "thickest_mixed_layer_angstrom": 1.7, "contact_atoms": 77, "contact_atoms_over_3.6_angstrom_from_the_semiconductors": 49, "structure_from_the_learned_potential": {"lattice_angstrom": [[-7.693, 0.0, 0.0], [-3.846, -10.879, 0.0], [-1.625, 4.407, 39.29]], "species": ["Zn", "Zn", "Zn", "Zn", "Zn", "Zn", "Hf", "Hf", "Hf", "Zn", "Zn", "Zn", "Zn", "Zn", "Zn", "Si", "Hf", "Hf", "Si", "Si", "Si", "Si", "Hf", "Si", "Si", "Hf", "Si", "Si", "Si", "Si", "Si", "Si", "Si", "Si", "Si", "Si", "Si", "Si", "Si", "Si", "Si", "Si", "Si", "Si", "Si", "Si", "Si", "Si", "Si", "Si", "Si", "Si", "Si", "Si", "Si", "Si", "Si", "Si", "Si", "Si", "Si", "Si", "Si", "Si", "Si", "Si", "Si", "Si", "Si", "Si", "Si", "Si", "Si", "Si", "Si", "Si", "Si", "Si", "Si", "Si", "Si", "Si", "Si", "Si", "Si", "Si", "Si", "Si", "Si", "Si", "Si", "Si", "Si", "Si", "Si", "Si", "Si", "Si", "Si", "Si", "Si", "Si", "Si", "Si", "Si", "Si", "Si", "Si", "Si", "Si", "Si", "Si", "Si", "Si", "Si", "Hf", "Si", "Si", "Si", "Si", "Si", "Si", "Hf", "Hf", "Hf", "Zn", "Zn", "Zn", "Zn", "Zn", "Zn", "Hf", "Hf", "Hf", "Zn", "Zn", "Zn", "Zn", "Zn", "Zn", "Hf", "Hf", "Hf", "Zn", "Zn", "Zn", "Zn", "Zn", "Zn", "Hf", "Hf", "Hf", "Zn", "Zn", "Zn", "Zn", "Zn", "Zn", "Hf", "Hf", "Hf", "Zn", "Zn", "Zn", "Zn", "Zn", "Zn", "Hf", "Hf", "Hf", "Zn", "Zn", "Zn", "Zn", "Zn", "Zn", "Hf", "Hf", "Hf"], "cartesian_positions_angstrom": [[-5.891, -0.333, -15.592], [-5.833, -7.716, -15.404], [-7.762, -5.853, -15.346], [-2.007, -4.139, -15.337], [-3.948, -9.469, -15.359], [-3.866, -2.272, -15.278], [-6.786, -10.466, -14.449], [-2.953, -6.822, -14.394], [-6.616, -3.122, -14.364], [-7.823, -7.788, -13.773], [-1.603, -2.294, -13.756], [-5.77, -5.956, -13.698], [-7.709, -0.408, -13.708], [-9.723, -9.398, -13.664], [-3.867, -4.18, -13.463], [-5.18, -0.927, -13.16], [-5.062, -8.596, -12.57], [-8.815, -5.006, -12.519], [-6.129, -4.293, -12.039], [-1.675, -0.445, -11.932], [-3.703, -6.355, -11.759], [-9.529, -7.833, -11.692], [-7.683, -9.786, -11.673], [-2.524, -2.758, -11.53], [-7.055, -6.934, -11.523], [-7.262, -2.069, -11.46], [-4.55, -1.599, -10.941], [-5.7, -9.471, -9.772], [-7.686, -0.029, -9.702], [-1.844, -4.103, -9.675], [-5.782, -3.993, -9.663], [-9.685, -9.41, -9.661], [-7.58, -5.527, -9.638], [-3.84, -5.358, -9.621], [-7.741, -10.819, -9.336], [-5.79, -8.162, -7.769], [-1.824, -2.722, -7.72], [-7.642, -1.303, -7.712], [-3.889, -6.768, -7.719], [-9.668, -8.126, -7.705], [-5.761, -2.7, -7.671], [-7.729, -6.831, -7.693], [-3.795, -1.418, -7.573], [-9.621, -9.512, -5.785], [-5.756, -9.495, -5.8], [-5.774, -4.088, -5.767], [-1.91, -4.084, -5.783], [-7.692, -5.452, -5.777], [-3.849, -5.432, -5.777], [-3.83, 0.025, -5.728], [0.0, 0.01, -5.763], [-7.693, -6.8, -3.846], [-3.846, -6.8, -3.846], [-3.846, -1.36, -3.846], [-7.693, -1.36, -3.846], [-5.77, -2.72, -3.846], [-1.923, -2.72, -3.846], [-5.77, -8.159, -3.846], [-9.616, -8.159, -3.846], [-5.77, -4.08, -1.923], [-1.923, -4.08, -1.923], [-5.77, -9.519, -1.923], [-9.616, -9.519, -1.923], [-3.846, 0.0, -1.923], [0.0, 0.0, -1.923], [-3.846, -5.44, -1.923], [-7.693, -5.44, -1.923], [-3.846, -1.36, 0.0], [-7.693, -1.36, 0.0], [-3.846, -6.8, 0.0], [-7.693, -6.8, 0.0], [-5.77, -8.159, 0.0], [-9.616, -8.159, 0.0], [-1.923, -2.72, 0.0], [-5.77, -2.72, 0.0], [-5.77, -9.519, 1.923], [-9.616, -9.519, 1.923], [-1.923, -4.08, 1.923], [-5.77, -4.08, 1.923], [-3.846, -5.44, 1.923], [-7.693, -5.44, 1.923], [0.0, 0.0, 1.923], [-3.846, 0.0, 1.923], [-3.846, -6.8, 3.846], [-7.693, -6.8, 3.846], [-7.693, -1.36, 3.846], [-3.846, -1.36, 3.846], [-1.923, -2.72, 3.846], [-5.77, -2.72, 3.846], [-9.616, -8.159, 3.846], [-5.77, -8.159, 3.846], [-1.937, -4.103, 5.758], [-5.782, -4.108, 5.755], [-9.602, -9.483, 5.8], [-5.765, -9.525, 5.768], [0.016, 0.037, 5.752], [-3.85, 0.029, 5.75], [-7.697, -5.468, 5.776], [-3.866, -5.477, 5.793], [-7.672, -6.856, 7.7], [-1.937, -2.64, 7.593], [-3.849, -6.899, 7.707], [-5.808, -2.658, 7.589], [-3.89, -1.324, 7.653], [-7.71, -1.322, 7.645], [-5.787, -8.265, 7.779], [-9.61, -8.217, 7.818], [-7.492, -5.303, 9.475], [-3.774, -5.297, 9.402], [-1.794, -4.062, 9.413], [-5.524, -3.769, 9.61], [-4.086, -0.11, 9.675], [-0.013, -0.117, 9.667], [-5.858, -9.724, 9.7], [-9.763, -9.426, 9.868], [-5.77, -7.282, 10.809], [-4.419, -2.113, 11.09], [-8.341, -6.45, 11.322], [-1.91, -2.978, 11.466], [-7.579, -1.604, 11.517], [-7.892, -8.825, 11.668], [-3.98, -5.524, 11.702], [-2.526, -0.346, 12.099], [-6.494, -4.177, 12.158], [-10.415, -7.923, 12.267], [-5.442, -8.697, 13.22], [-11.272, -10.588, 13.237], [-9.411, -5.058, 13.155], [-5.527, -1.362, 13.184], [-3.677, -3.412, 13.271], [-7.228, -6.973, 13.421], [-8.472, -2.387, 13.973], [-8.428, -9.65, 14.13], [-4.59, -6.046, 14.147], [-5.536, -10.534, 14.937], [-9.382, -6.912, 14.955], [-3.577, -1.473, 14.921], [-3.569, -8.756, 15.005], [-5.58, -3.26, 14.933], [-7.485, -5.046, 14.959], [-2.625, -4.19, 15.906], [-6.487, -0.6, 15.89], [-6.478, -7.843, 15.957], [-5.531, -5.075, 16.763], [-1.672, -1.468, 16.735], [-9.359, -8.723, 16.782], [-3.587, -6.919, 16.787], [-7.459, -3.281, 16.749], [-7.434, -10.565, 16.769], [-4.565, -2.378, 17.647], [-4.545, -9.646, 17.663], [-8.419, -6.007, 17.659], [-5.528, -6.909, 18.554], [-1.677, -3.273, 18.551], [-9.368, -10.549, 18.555], [-3.602, -5.089, 18.544], [-7.452, -1.473, 18.552], [-7.447, -8.746, 18.578], [-6.504, -4.176, 19.434], [-2.637, -0.57, 19.451], [-10.326, -7.826, 19.461], [-9.368, -5.102, 20.33], [-5.525, -1.474, 20.352], [-5.508, -8.736, 20.344], [-7.454, -6.911, 20.334], [-3.612, -3.271, 20.326], [-11.292, -10.545, 20.356], [-8.409, -2.362, 21.24], [-8.413, -9.646, 21.241], [-4.597, -5.98, 21.168], [-9.34, -6.942, 22.141], [-5.525, -3.282, 22.137], [-5.513, -10.536, 22.16], [-7.446, -5.099, 22.118], [-3.603, -1.474, 22.142], [-3.567, -8.752, 22.15], [-2.644, -4.182, 22.936], [-6.457, -0.55, 23.045], [-6.479, -7.835, 22.979]]}, "structure_relaxed_in_r2scan": {"lattice_angstrom": [[-7.693, 0.0, 0.0], [-3.846, -10.879, 0.0], [-1.611, 4.393, 39.356]], "species": ["Zn", "Zn", "Zn", "Zn", "Zn", "Zn", "Hf", "Hf", "Hf", "Zn", "Zn", "Zn", "Zn", "Zn", "Zn", "Si", "Hf", "Hf", "Si", "Si", "Si", "Si", "Hf", "Si", "Si", "Hf", "Si", "Si", "Si", "Si", "Si", "Si", "Si", "Si", "Si", "Si", "Si", "Si", "Si", "Si", "Si", "Si", "Si", "Si", "Si", "Si", "Si", "Si", "Si", "Si", "Si", "Si", "Si", "Si", "Si", "Si", "Si", "Si", "Si", "Si", "Si", "Si", "Si", "Si", "Si", "Si", "Si", "Si", "Si", "Si", "Si", "Si", "Si", "Si", "Si", "Si", "Si", "Si", "Si", "Si", "Si", "Si", "Si", "Si", "Si", "Si", "Si", "Si", "Si", "Si", "Si", "Si", "Si", "Si", "Si", "Si", "Si", "Si", "Si", "Si", "Si", "Si", "Si", "Si", "Si", "Si", "Si", "Si", "Si", "Si", "Si", "Si", "Si", "Si", "Si", "Hf", "Si", "Si", "Si", "Si", "Si", "Si", "Hf", "Hf", "Hf", "Zn", "Zn", "Zn", "Zn", "Zn", "Zn", "Hf", "Hf", "Hf", "Zn", "Zn", "Zn", "Zn", "Zn", "Zn", "Hf", "Hf", "Hf", "Zn", "Zn", "Zn", "Zn", "Zn", "Zn", "Hf", "Hf", "Hf", "Zn", "Zn", "Zn", "Zn", "Zn", "Zn", "Hf", "Hf", "Hf", "Zn", "Zn", "Zn", "Zn", "Zn", "Zn", "Hf", "Hf", "Hf", "Zn", "Zn", "Zn", "Zn", "Zn", "Zn", "Hf", "Hf", "Hf"], "cartesian_positions_angstrom": [[-5.921, -0.308, -15.646], [-5.842, -7.684, -15.44], [-7.774, -5.844, -15.366], [-2.006, -4.119, -15.365], [-3.964, -9.439, -15.401], [-3.887, -2.274, -15.301], [-6.799, -10.449, -14.478], [-2.934, -6.826, -14.426], [-6.636, -3.103, -14.371], [-7.81, -7.789, -13.787], [-1.634, -2.292, -13.78], [-5.781, -5.964, -13.677], [-7.727, -0.375, -13.793], [-9.733, -9.387, -13.721], [-3.84, -4.198, -13.444], [-5.113, -0.946, -13.252], [-5.073, -8.598, -12.58], [-8.848, -5.007, -12.507], [-6.181, -4.274, -12.059], [-1.684, -0.421, -12.049], [-3.746, -6.36, -11.773], [-9.494, -7.761, -11.764], [-7.78, -9.822, -11.684], [-2.491, -2.719, -11.519], [-7.063, -6.947, -11.514], [-7.182, -1.929, -11.548], [-4.507, -1.603, -10.931], [-5.71, -9.503, -9.787], [-7.679, -0.059, -9.636], [-1.833, -4.097, -9.66], [-5.749, -3.985, -9.694], [-9.688, -9.43, -9.621], [-7.554, -5.513, -9.641], [-3.815, -5.368, -9.632], [-7.742, -10.819, -9.305], [-5.796, -8.182, -7.788], [-1.811, -2.733, -7.704], [-7.64, -1.307, -7.653], [-3.895, -6.778, -7.725], [-9.664, -8.126, -7.694], [-5.766, -2.716, -7.681], [-7.724, -6.827, -7.693], [-3.793, -1.443, -7.573], [-9.623, -9.514, -5.78], [-5.763, -9.493, -5.803], [-5.772, -4.092, -5.768], [-1.911, -4.094, -5.777], [-7.688, -5.455, -5.776], [-3.852, -5.443, -5.782], [-3.833, 0.016, -5.734], [-0.005, 0.018, -5.736], [-7.693, -6.8, -3.846], [-3.846, -6.8, -3.846], [-3.846, -1.36, -3.846], [-7.693, -1.36, -3.846], [-5.77, -2.72, -3.846], [-1.923, -2.72, -3.846], [-5.77, -8.159, -3.846], [-9.616, -8.159, -3.846], [-5.77, -4.08, -1.923], [-1.923, -4.08, -1.923], [-5.77, -9.519, -1.923], [-9.616, -9.519, -1.923], [-3.846, 0.0, -1.923], [0.0, 0.0, -1.923], [-3.846, -5.44, -1.923], [-7.693, -5.44, -1.923], [-3.846, -1.36, 0.0], [-7.693, -1.36, 0.0], [-3.846, -6.8, 0.0], [-7.693, -6.8, 0.0], [-5.77, -8.159, 0.0], [-9.616, -8.159, 0.0], [-1.923, -2.72, 0.0], [-5.77, -2.72, 0.0], [-5.77, -9.519, 1.923], [-9.616, -9.519, 1.923], [-1.923, -4.08, 1.923], [-5.77, -4.08, 1.923], [-3.846, -5.44, 1.923], [-7.693, -5.44, 1.923], [0.0, 0.0, 1.923], [-3.846, 0.0, 1.923], [-3.846, -6.8, 3.846], [-7.693, -6.8, 3.846], [-7.693, -1.36, 3.846], [-3.846, -1.36, 3.846], [-1.923, -2.72, 3.846], [-5.77, -2.72, 3.846], [-9.616, -8.159, 3.846], [-5.77, -8.159, 3.846], [-1.935, -4.105, 5.762], [-5.775, -4.113, 5.75], [-9.596, -9.479, 5.803], [-5.764, -9.523, 5.758], [0.021, 0.038, 5.752], [-3.845, 0.028, 5.746], [-7.691, -5.472, 5.783], [-3.858, -5.478, 5.788], [-7.638, -6.846, 7.725], [-1.942, -2.648, 7.6], [-3.84, -6.9, 7.7], [-5.801, -2.655, 7.569], [-3.892, -1.319, 7.648], [-7.709, -1.329, 7.642], [-5.764, -8.289, 7.77], [-9.595, -8.214, 7.825], [-7.483, -5.273, 9.507], [-3.76, -5.329, 9.428], [-1.794, -4.055, 9.442], [-5.482, -3.763, 9.581], [-4.078, -0.098, 9.67], [-0.025, -0.14, 9.664], [-5.856, -9.704, 9.721], [-9.783, -9.416, 9.875], [-5.781, -7.259, 10.809], [-4.432, -2.127, 11.076], [-8.323, -6.446, 11.366], [-1.896, -2.976, 11.496], [-7.58, -1.611, 11.512], [-7.865, -8.811, 11.634], [-4.038, -5.484, 11.753], [-2.571, -0.385, 12.156], [-6.534, -4.192, 12.168], [-10.425, -7.887, 12.229], [-5.44, -8.704, 13.189], [-11.28, -10.59, 13.217], [-9.412, -5.055, 13.157], [-5.532, -1.364, 13.173], [-3.684, -3.417, 13.261], [-7.211, -6.963, 13.434], [-8.477, -2.39, 13.982], [-8.453, -9.648, 14.096], [-4.591, -6.053, 14.206], [-5.534, -10.517, 14.945], [-9.388, -6.907, 14.953], [-3.582, -1.474, 14.923], [-3.579, -8.748, 14.986], [-5.594, -3.245, 14.942], [-7.488, -5.058, 14.982], [-2.621, -4.178, 15.896], [-6.499, -0.593, 15.891], [-6.482, -7.867, 15.968], [-5.532, -5.063, 16.779], [-1.67, -1.458, 16.74], [-9.358, -8.717, 16.78], [-3.588, -6.931, 16.798], [-7.471, -3.28, 16.762], [-7.447, -10.569, 16.777], [-4.579, -2.359, 17.667], [-4.527, -9.638, 17.681], [-8.4, -6.0, 17.682], [-5.53, -6.906, 18.561], [-1.677, -3.269, 18.566], [-9.376, -10.54, 18.573], [-3.596, -5.089, 18.538], [-7.455, -1.461, 18.559], [-7.441, -8.748, 18.588], [-6.511, -4.165, 19.445], [-2.644, -0.576, 19.466], [-10.336, -7.824, 19.468], [-9.379, -5.102, 20.354], [-5.53, -1.47, 20.374], [-5.512, -8.738, 20.361], [-7.448, -6.9, 20.343], [-3.616, -3.258, 20.332], [-11.291, -10.543, 20.384], [-8.406, -2.347, 21.237], [-8.395, -9.632, 21.251], [-4.6, -5.964, 21.168], [-9.33, -6.959, 22.16], [-5.528, -3.28, 22.158], [-5.515, -10.542, 22.187], [-7.459, -5.093, 22.136], [-3.606, -1.47, 22.186], [-3.579, -8.748, 22.174], [-2.64, -4.184, 22.949], [-6.458, -0.537, 23.086], [-6.479, -7.824, 23.014]]}}, {"contact_face": "(110)", "contact_strains_percent": [5.6, 5.6], "area_angstrom2": 41.8, "formula": "Hf15Si52Zn23", "electron_barrier_eV": 0.29, "hole_barrier_eV": 0.83, "interface_energy_J_per_m2": 0.35, "rough_electron_barriers_at_the_semiconductors_upper_and_lower_faces_from_the_field_in_its_middle_eV": [0.24, 0.35], "k_mesh": [6, 4, 1], "largest_force_eV_per_angstrom": 0.117, "relaxation_settled": true, "thickest_mixed_layer_angstrom": 1.9, "contact_atoms": 38, "contact_atoms_over_3.6_angstrom_from_the_semiconductors": 24, "structure_from_the_learned_potential": {"lattice_angstrom": [[0.0, 5.44, 0.0], [-7.693, 0.0, 0.0], [3.735, -0.936, 40.461]], "species": ["Hf", "Hf", "Zn", "Zn", "Zn", "Zn", "Zn", "Zn", "Hf", "Hf", "Si", "Zn", "Si", "Si", "Hf", "Si", "Si", "Si", "Si", "Si", "Si", "Si", "Si", "Si", "Si", "Si", "Si", "Si", "Si", "Si", "Si", "Si", "Si", "Si", "Si", "Si", "Si", "Si", "Si", "Si", "Si", "Si", "Si", "Si", "Si", "Si", "Si", "Si", "Si", "Si", "Si", "Si", "Si", "Si", "Si", "Si", "Si", "Si", "Si", "Si", "Hf", "Si", "Si", "Si", "Hf", "Si", "Hf", "Hf", "Zn", "Zn", "Zn", "Zn", "Zn", "Zn", "Hf", "Hf", "Zn", "Zn", "Zn", "Hf", "Zn", "Hf", "Zn", "Zn", "Zn", "Hf", "Zn", "Hf", "Zn", "Zn"], "cartesian_positions_angstrom": [[-6.486, 3.603, -16.638], [-0.763, 0.881, -16.641], [-3.633, 2.265, -16.596], [-3.634, 4.968, -16.576], [-5.566, 0.884, -15.469], [-1.642, 3.615, -15.441], [-7.472, 2.171, -14.239], [-7.498, 4.946, -14.199], [-2.637, 1.001, -14.07], [-4.756, 3.523, -13.975], [-2.001, 3.696, -13.054], [-5.478, 0.726, -13.063], [-3.624, 5.076, -11.983], [-6.362, 2.65, -11.848], [-3.679, 2.355, -11.346], [-0.782, 3.372, -11.039], [-5.849, 1.298, -9.792], [-0.11, 5.286, -9.678], [-3.784, 0.044, -9.662], [-1.762, 1.512, -9.573], [-5.797, 2.671, -7.789], [-3.848, 4.06, -7.748], [-7.672, 4.101, -7.654], [-1.89, 2.746, -7.605], [-5.756, 1.383, -5.794], [-1.929, 1.336, -5.742], [-3.863, -0.011, -5.795], [0.024, 0.02, -5.751], [-3.846, 4.08, -3.846], [0.0, 4.08, -3.846], [-1.923, 2.72, -3.846], [-5.77, 2.72, -3.846], [-1.923, 1.36, -1.923], [-5.77, 1.36, -1.923], [0.0, 0.0, -1.923], [-3.846, 0.0, -1.923], [0.0, 4.08, 0.0], [-3.846, 4.08, 0.0], [-5.77, 2.72, 0.0], [-1.923, 2.72, 0.0], [-5.77, 1.36, 1.923], [-1.923, 1.36, 1.923], [-3.846, 0.0, 1.923], [0.0, 0.0, 1.923], [-3.846, 4.08, 3.846], [0.0, 4.08, 3.846], [-1.923, 2.72, 3.846], [-5.77, 2.72, 3.846], [-1.932, 1.345, 5.77], [-5.769, 1.367, 5.783], [0.002, -0.002, 5.761], [-3.855, 0.003, 5.77], [-7.72, 4.022, 7.645], [-1.965, 2.715, 7.685], [-3.826, 4.131, 7.72], [-5.737, 2.75, 7.718], [-0.101, 0.068, 9.406], [-5.81, 1.368, 9.64], [-1.918, 1.485, 9.679], [-3.824, 5.433, 9.715], [-6.441, 3.912, 11.03], [-3.778, 3.986, 11.634], [-1.099, 2.648, 11.727], [-6.693, 1.114, 11.897], [-1.537, 5.374, 11.966], [-5.145, 2.57, 12.945], [-4.882, 5.355, 13.762], [-2.702, 2.625, 13.907], [-7.606, 4.029, 14.022], [-7.721, 1.261, 14.256], [-2.039, 5.334, 14.886], [-5.786, 2.711, 15.28], [-3.755, 4.035, 16.38], [-3.766, 1.287, 16.383], [-0.898, 2.709, 16.482], [-6.58, 5.398, 16.493], [-5.624, 2.667, 17.694], [-1.792, 5.403, 17.529], [-7.598, 4.036, 18.89], [-2.839, 2.657, 18.896], [-7.607, 1.316, 18.886], [-4.662, 5.376, 18.922], [-1.854, 5.387, 20.071], [-5.674, 2.667, 20.134], [-3.744, 1.311, 21.379], [-6.68, 5.39, 21.347], [-3.742, 4.025, 21.377], [-0.834, 2.666, 21.343], [-5.698, 2.676, 22.583], [-1.789, 5.389, 22.556]]}, "structure_relaxed_in_r2scan": {"lattice_angstrom": [[0.0, 5.44, 0.0], [-7.693, 0.0, 0.0], [3.728, -0.914, 40.504]], "species": ["Hf", "Hf", "Zn", "Zn", "Zn", "Zn", "Zn", "Zn", "Hf", "Hf", "Si", "Zn", "Si", "Si", "Hf", "Si", "Si", "Si", "Si", "Si", "Si", "Si", "Si", "Si", "Si", "Si", "Si", "Si", "Si", "Si", "Si", "Si", "Si", "Si", "Si", "Si", "Si", "Si", "Si", "Si", "Si", "Si", "Si", "Si", "Si", "Si", "Si", "Si", "Si", "Si", "Si", "Si", "Si", "Si", "Si", "Si", "Si", "Si", "Si", "Si", "Hf", "Si", "Si", "Si", "Hf", "Si", "Hf", "Hf", "Zn", "Zn", "Zn", "Zn", "Zn", "Zn", "Hf", "Hf", "Zn", "Zn", "Zn", "Hf", "Zn", "Hf", "Zn", "Zn", "Zn", "Hf", "Zn", "Hf", "Zn", "Zn"], "cartesian_positions_angstrom": [[-6.501, 3.561, -16.662], [-0.76, 0.846, -16.681], [-3.633, 2.241, -16.603], [-3.631, 4.948, -16.569], [-5.572, 0.847, -15.442], [-1.641, 3.595, -15.459], [-7.476, 2.153, -14.239], [-7.481, 4.923, -14.205], [-2.614, 0.979, -14.074], [-4.758, 3.561, -13.962], [-1.985, 3.671, -13.097], [-5.519, 0.735, -13.009], [-3.626, 5.043, -11.996], [-6.335, 2.719, -11.836], [-3.664, 2.311, -11.379], [-0.796, 3.358, -11.068], [-5.841, 1.342, -9.794], [-0.086, 5.281, -9.7], [-3.777, 0.035, -9.674], [-1.767, 1.477, -9.57], [-5.818, 2.679, -7.787], [-3.868, 4.065, -7.743], [-7.687, 4.113, -7.662], [-1.906, 2.748, -7.624], [-5.764, 1.388, -5.794], [-1.938, 1.345, -5.749], [-3.871, -0.012, -5.79], [0.016, 0.024, -5.752], [-3.846, 4.08, -3.846], [0.0, 4.08, -3.846], [-1.923, 2.72, -3.846], [-5.77, 2.72, -3.846], [-1.923, 1.36, -1.923], [-5.77, 1.36, -1.923], [0.0, 0.0, -1.923], [-3.846, 0.0, -1.923], [0.0, 4.08, 0.0], [-3.846, 4.08, 0.0], [-5.77, 2.72, 0.0], [-1.923, 2.72, 0.0], [-5.77, 1.36, 1.923], [-1.923, 1.36, 1.923], [-3.846, 0.0, 1.923], [0.0, 0.0, 1.923], [-3.846, 4.08, 3.846], [0.0, 4.08, 3.846], [-1.923, 2.72, 3.846], [-5.77, 2.72, 3.846], [-1.926, 1.345, 5.77], [-5.753, 1.366, 5.775], [0.015, -0.001, 5.758], [-3.845, -0.003, 5.777], [-7.696, 4.021, 7.638], [-1.954, 2.726, 7.674], [-3.82, 4.133, 7.744], [-5.718, 2.725, 7.708], [-0.07, 0.072, 9.412], [-5.75, 1.36, 9.653], [-1.87, 1.494, 9.659], [-3.769, 5.418, 9.746], [-6.429, 3.918, 11.039], [-3.839, 4.096, 11.725], [-1.057, 2.59, 11.699], [-6.699, 1.172, 11.886], [-1.509, 5.307, 11.945], [-5.179, 2.583, 12.98], [-4.98, 5.374, 13.808], [-2.718, 2.671, 13.868], [-7.666, 4.019, 14.035], [-7.76, 1.243, 14.27], [-2.093, 5.342, 14.869], [-5.838, 2.716, 15.295], [-3.763, 4.037, 16.368], [-3.786, 1.3, 16.374], [-0.922, 2.737, 16.466], [-6.618, 5.426, 16.532], [-5.618, 2.683, 17.704], [-1.817, 5.417, 17.535], [-7.622, 4.035, 18.894], [-2.844, 2.649, 18.912], [-7.638, 1.334, 18.909], [-4.624, 5.376, 18.921], [-1.844, 5.376, 20.102], [-5.673, 2.673, 20.149], [-3.738, 1.31, 21.383], [-6.685, 5.402, 21.322], [-3.743, 4.024, 21.385], [-0.8, 2.662, 21.385], [-5.698, 2.652, 22.609], [-1.796, 5.372, 22.606]]}}], "notes_on_the_results": {"notes": ["the chemical potentials given are in the middle of the range that the two crystals allow; the search could add or remove atoms at those, as if from a reservoir, and the interface energy includes what that gained; had the two crystals been their only source, with pure elements left over, the same cells would give about 0.7 J/m², or less if those elements reacted in turn", "in all of its cells the two crystals have mixed, so the interface isn't abrupt: the barrier there is that of the mixed layer found, and not of the contact's own crystal and face, and the interface energy includes the heat of that reaction, as far as this thin cell and short search let it go"]}, "run_times": ["structure search with the learned potential PET-MAD, 3 runs (90 to 179 atoms): 741 to 1,221 s each on 16 vCPUs (AMD EPYC).", "r²SCAN relaxation in our DFT code, 3 runs (90 to 179 atoms): 90 to 366 s each on 16 vCPUs (Intel Xeon).", "r²SCAN single point in our DFT code (167 atoms): 1,174 s on 16 vCPUs (AMD EPYC).", "r²SCAN single point in our DFT code, 2 runs (90 to 179 atoms): 84 to 668 s each on 16 vCPUs (AMD EPYC, Intel Xeon)."]}